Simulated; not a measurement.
{"series": "Guests making the same hops into vacancies of amorphous Ti₃₈B₂₅N₃₇, in which only the guest changes", "guest": "Ge", "host": "amorphous Ti₃₈B₂₅N₃₇", "what": "One Ge atom on a site of Ti, hopping into a vacancy of that site's element beside it. A real glass needn't diffuse by vacancies, which can close up, above all when it's warm.", "method": "Plane-wave PAW DFT in our DFT code, in neutral cells at the host's own lattice, with a Gaussian smearing of 0.1 eV and no vibrational terms. r²SCAN relaxed the atoms to about 0.025 eV/Å, and ran climbing-image elastic bands to 0.06, at the one k-point (¼, ¼, ¼) and without the program's default test that a top has only one unstable direction. Its energies are single points with a search for lower electronic states, on a shifted 2×2×2 mesh, with a smooth cutoff centred on 510 eV, and are extrapolated to no smearing. PBEsol and RPBE have the same structures, scaled to the host's volume in that functional, with no relaxation or search of their own, so a very low barrier can come out negative. They start from r²SCAN's state, or for a foreign guest from V to Ni afresh, with a moment on it.", "search": "The learned potential PET-MAD-S 1.6 tried 24 random vacancies, each with up to three of its nearest like atoms. 24 stayed open at both ends of a hop with a barrier, and each took its easiest such hop. r²SCAN ran 12 of them for the host's own atom, and these are among those that it confirmed. So they aren't a fair sample of all its sites, and probably favour that atom over a guest. A guest starts from that atom's band. The potential also relaxed three bowed paths for it, and r²SCAN ran the lowest that went another way, if that was about as low. Other neighbours' hops, and the vacancy's way back round the guest, weren't tried.", "definitions": "The substitution energy is that of exchanging a host atom for the guest, with both elements as reservoirs. It and the binding count from any lower state to which the host relaxed once its atom was put back (host_settled_by_eV). A vacancy's formation energy is against its own element too. The binding is positive where the guest makes the vacancy cheaper to form. The barrier is the path's top over its start. The activation over the host's own atom is the guest's barrier, less that atom's on the same hop and less the binding. An element's reference is its crystal, relaxed in each functional: diamond-type Ge; hexagonal close-packed Ti. A rate is (kT/h) exp(−barrier/kT), with that prefactor assumed, for a guest that is already at the start. It ignores the hop back, and so is no rate of diffusion. Neighbours lie within 0.45 Å of the sum of the two covalent radii. Charges and volumes are Bader's, and are null where the program warned of unstable basins at or beside the guest, and for Be, whose charges proved erratic. Moments are Hirshfeld's, and in a host that is otherwise no magnet a small one on the cell alone may be an artefact. atoms_near lists those within 3.6 Å of the guest, by their x, y and z from it in Å. band is at the one k-point, and gives each image's distance of the guest from its start in Å, and its energy in eV. Of the other bands, an unfinished one was usually stopped as too high, so its top is no saddle, and one to no well ends under 0.05 eV below its top. band's_warnings are the program's own codes. estimated_change_at_a_relaxed_volume_eV comes from the pressures and the bulk modulus, and isn't included in any value.", "lab_check": "This sort of host hasn't been checked. In metallic glasses, changes between guests in the main method's mean activation over the host's own atom missed those in measured activation energies of diffusion by 105% of their size.", "known_errors": "Sites differ, and one guest's barriers in one host scatter by a median 60% of their mean. A missed path leaves a barrier too high. Twice as many bowed paths from another seed moved 48 barriers by a mean of 0.000 eV (0.0% of their mean size). Going from the one k-point to the mesh moved 1309 barriers of voids and vacancies by a mean of 0.05 eV (5% of their mean size), and a 3×3×3 mesh then moved 16 voids' barriers by a mean of 0.02 eV (1% of their mean size). VASP's r²SCAN, on the same structures, differed from 23 barriers by a mean of 0.005 eV (0.5% of their mean size). The test of a top's order left 13 voids' barriers unchanged, 12 of them in metallic glasses. Three more, in trial cells of nitrides, gave no comparison, as the repeat found a lower start. No larger cell was tried.", "the_host": {"cells": "3 periodic cells with no surface, chosen from four or five for a low energy and no strong Bragg peak, though so small a cell can be partly ordered or demixed. Learned potentials quenched them from the melt (NEP89, under 1 GPa, at about 7 and 8 K/ps; PET-MAD-S 1.6 at about 300 K/ps), with springs to keep hot anions from pairing. The learned PET-MAD-S 1.6 annealed each briefly and kept whichever of 400 or more local disturbances, swaps of unlike atoms among them, lowered it, and r²SCAN relaxed it to about zero stress. Such a glass can still settle further, and a deposited film can be more porous, less pure or crystalline.", "atoms_in_a_cell": {"B": 30, "N": 45, "Ti": 45}, "in_r²SCAN_without_spin": {"density_g_cm3": 4.27, "one_cell's_rough_bulk_modulus_GPa": 180, "states_at_the_Fermi_level_per_eV_and_atom": 0.31, "mean_Bader_charges_e": {"B": 0.27, "N": -1.88, "Ti": 1.7}}}, "over_the_hops": {"on_Ti_sites": {"substitution_energy_eV": {"count": 4, "mean": {"r²SCAN": 4.19, "PBEsol": 3.95, "RPBE": 3.79}, "r²SCAN's_range": [3.68, 4.57], "r²SCAN's_standard_error": 0.2, "methods'_agreement_beyond_0.05_eV": {"on_each_member's_sign": {"agree": 4, "disagree": 0}, "on_each_pair's_order": {"agree": 6, "disagree": 0}}}, "activation_over_the_host's_own_atom_eV": {"count": 3, "mean": {"r²SCAN": -0.78, "PBEsol": -0.79, "RPBE": -0.84}, "r²SCAN's_range": [-0.36], "r²SCAN's_standard_error": 0.23, "methods'_agreement_beyond_0.05_eV": {"on_each_member's_sign": {"agree": 3, "disagree": 0}, "on_each_pair's_order": {"agree": 3, "disagree": 0}}}}}, "hops": [{"hop": 1, "cell": 1, "between_sites_of": "Ti", "substitution_energy_eV": {"r²SCAN": 3.68, "PBEsol": 3.39, "RPBE": 3.42}, "activation_over_the_host's_own_atom_eV": {"r²SCAN": -0.83, "PBEsol": -0.74, "RPBE": -0.96}, "barrier_of_the_host's_own_atom_eV": {"r²SCAN": 1.59, "PBEsol": 1.57, "RPBE": 1.51}, "vacancy's_formation_energy_with_no_guest_eV": {"PBEsol": 3.95, "RPBE": 3.15}, "in_r²SCAN": {"with_no_vacancy": {"distance_from_the_site_Å": 0.8, "neighbours": {"N": {"count": 2, "shortest_Å": 1.97, "mean_Å": 1.98}, "Ti": {"count": 5, "shortest_Å": 2.55, "mean_Å": 2.86}}, "charge_e": 0.39, "volume_Å³": 18.5, "moment_μB": 0.0}, "at_the_start": {"neighbours": {"N": {"count": 2, "shortest_Å": 1.96, "mean_Å": 1.98}, "Ti": {"count": 5, "shortest_Å": 2.59, "mean_Å": 2.84}}, "charge_e": 0.43, "volume_Å³": 18.6, "moment_μB": 0.0, "atoms_near": "N -1.14 1.59 0.09; N -1.61 -1.18 0.00; Ti 1.64 -0.92 1.78; N 1.89 1.94 -0.32; B 2.66 0.71 0.00; Ti -0.80 -2.20 -1.50; Ti -2.76 0.35 0.40; Ti 2.06 -1.19 -1.69; B 0.08 -0.49 -2.94; Ti 0.19 2.94 -1.00; Ti -1.53 -2.73 1.29; Ti -1.54 2.31 2.01; N -0.89 2.39 -2.48"}, "at_the_top": {"neighbours": {"B": {"count": 1, "shortest_Å": 2.1, "mean_Å": 2.1}, "N": {"count": 1, "shortest_Å": 1.91, "mean_Å": 1.91}, "Ti": {"count": 4, "shortest_Å": 2.62, "mean_Å": 2.95}}, "charge_e": 0.79, "volume_Å³": 16.3, "moment_μB": 0.0, "cell's_moment_μB": 0.6}, "moving_most_across_the_top": "the guest", "at_the_end": {"neighbours": {"B": {"count": 2, "shortest_Å": 2.17, "mean_Å": 2.32}, "N": {"count": 2, "shortest_Å": 1.93, "mean_Å": 1.99}, "Ti": {"count": 3, "shortest_Å": 2.74, "mean_Å": 2.87}}, "charge_e": 0.92, "volume_Å³": 15.3, "moment_μB": 0.0, "cell's_moment_μB": 0.5}, "jump_Å": 2.93, "neighbours_left_behind": 6, "other_atoms_that_moved_over_1_Å": [], "band": [[0.0, 0.0], [0.4, 0.12], [0.9, 0.37], [1.3, 0.53], [1.6, 0.67], [1.9, 0.69], [2.5, 0.84], [2.9, 0.68]], "moved_with_spin": false, "rise_in_the_cell's_pressure_from_start_to_top_GPa": 1.82, "estimated_change_at_a_relaxed_volume_eV": {"barrier": -0.05}}}, {"hop": 2, "cell": 2, "between_sites_of": "Ti", "no_barrier": "The guest hardly rests at its start, as its path rises by under 0.05 eV, on the band or in the single points.", "no_binding": "The pair falls from its start with hardly any barrier, so that is no resting place.", "substitution_energy_eV": {"r²SCAN": 4.1, "PBEsol": 3.83, "RPBE": 3.64}, "barrier_of_the_host's_own_atom_eV": {"r²SCAN": 1.58, "PBEsol": 1.79, "RPBE": 1.52}, "vacancy's_formation_energy_with_no_guest_eV": {"r²SCAN": 2.52, "PBEsol": 2.88, "RPBE": 2.03}, "in_r²SCAN": {"with_no_vacancy": {"distance_from_the_site_Å": 0.8, "neighbours": {"B": {"count": 1, "shortest_Å": 2.36, "mean_Å": 2.36}, "N": {"count": 2, "shortest_Å": 1.93, "mean_Å": 2.15}, "Ti": {"count": 3, "shortest_Å": 2.82, "mean_Å": 2.92}}, "charge_e": 0.58, "volume_Å³": 17.8, "moment_μB": 0.0}, "at_the_start": {"neighbours": {"B": {"count": 2, "shortest_Å": 2.3, "mean_Å": 2.38}, "N": {"count": 2, "shortest_Å": 2.04, "mean_Å": 2.05}, "Ti": {"count": 3, "shortest_Å": 3.04, "mean_Å": 3.14}}, "charge_e": 1.01, "volume_Å³": 16.4, "moment_μB": 0.0}}}, {"hop": 3, "cell": 2, "between_sites_of": "Ti", "substitution_energy_eV": {"r²SCAN": 4.57, "PBEsol": 4.33, "RPBE": 4.09}, "activation_over_the_host's_own_atom_eV": {"r²SCAN": -0.36, "PBEsol": -0.54, "RPBE": -0.41}, "barrier_of_the_host's_own_atom_eV": {"r²SCAN": 0.56, "PBEsol": 0.5, "RPBE": 0.58}, "vacancy's_formation_energy_with_no_guest_eV": {"r²SCAN": 2.94, "PBEsol": 3.47, "RPBE": 2.65}, "in_r²SCAN": {"with_no_vacancy": {"distance_from_the_site_Å": 0.4, "neighbours": {"B": {"count": 2, "shortest_Å": 2.21, "mean_Å": 2.3}, "N": {"count": 2, "shortest_Å": 1.99, "mean_Å": 2.07}, "Ti": {"count": 5, "shortest_Å": 2.61, "mean_Å": 2.89}}, "charge_e": 0.71, "volume_Å³": 13.6, "moment_μB": 0.0}, "at_the_start": {"neighbours": {"B": {"count": 2, "shortest_Å": 2.37, "mean_Å": 2.41}, "N": {"count": 2, "shortest_Å": 1.91, "mean_Å": 1.92}, "Ti": {"count": 3, "shortest_Å": 2.76, "mean_Å": 2.86}}, "charge_e": 0.89, "volume_Å³": 14.3, "moment_μB": 0.0, "atoms_near": "N -1.33 -1.23 0.61; N 1.32 0.28 1.38; B -2.08 -0.07 1.13; B 0.07 2.46 0.11; B 2.54 -0.31 0.66; N 0.98 2.29 -1.06; Ti -2.50 -0.40 -1.10; N 0.60 0.06 -2.76; Ti 1.35 -1.48 -2.00; N 2.59 -1.11 -0.56; N -1.74 0.71 2.31; Ti -2.15 2.03 0.38; N -2.15 1.60 -1.59; N 0.30 -2.90 -1.33; Ti 2.44 2.08 0.61; Ti 0.03 1.30 3.22"}, "at_the_top": {"neighbours": {"B": {"count": 1, "shortest_Å": 2.46, "mean_Å": 2.46}, "N": {"count": 4, "shortest_Å": 1.81, "mean_Å": 2.06}, "Ti": {"count": 2, "shortest_Å": 2.51, "mean_Å": 2.83}}, "charge_e": 1.48, "volume_Å³": 11.9, "moment_μB": 0.0}, "moving_most_across_the_top": "the guest", "at_the_end": {"neighbours": {"B": {"count": 1, "shortest_Å": 2.4, "mean_Å": 2.4}, "N": {"count": 5, "shortest_Å": 1.83, "mean_Å": 2.0}, "Ti": {"count": 4, "shortest_Å": 2.86, "mean_Å": 3.06}}, "charge_e": 2.0, "volume_Å³": 8.9, "moment_μB": 0.0}, "jump_Å": 1.59, "neighbours_left_behind": 4, "other_atoms_that_moved_over_1_Å": [], "band": [[0.0, 0.0], [0.3, 0.18], [0.7, 0.5], [1.0, 0.67], [1.1, 0.53], [1.2, 0.57], [1.5, 0.46], [1.6, 0.27]], "moved_with_spin": false, "rise_in_the_cell's_pressure_from_start_to_top_GPa": -0.21, "estimated_change_at_a_relaxed_volume_eV": {"barrier": 0.0}}}, {"hop": 4, "cell": 3, "between_sites_of": "Ti", "doubts": ["Some of these results are doubtful; see the notes after them."], "substitution_energy_eV": {"r²SCAN": 4.43, "PBEsol": 4.23, "RPBE": 4.01}, "barrier_of_the_host's_own_atom_eV": {"r²SCAN": 1.06, "PBEsol": 1.11, "RPBE": 1.04}, "vacancy's_formation_energy_with_no_guest_eV": {"PBEsol": 3.96, "RPBE": 3.14}, "in_r²SCAN": {"with_no_vacancy": {"distance_from_the_site_Å": 0.3, "neighbours": {"B": {"count": 3, "shortest_Å": 2.31, "mean_Å": 2.36}, "N": {"count": 1, "shortest_Å": 1.95, "mean_Å": 1.95}, "Ti": {"count": 5, "shortest_Å": 2.52, "mean_Å": 2.81}}, "charge_e": 0.34, "volume_Å³": 14.6, "moment_μB": 0.0}, "at_the_start": {"neighbours": {"B": {"count": 1, "shortest_Å": 2.29, "mean_Å": 2.29}, "N": {"count": 2, "shortest_Å": 1.82, "mean_Å": 1.86}, "Ti": {"count": 3, "shortest_Å": 2.57, "mean_Å": 2.84}}, "charge_e": 0.99, "volume_Å³": 14.7, "moment_μB": 0.0}, "at_the_top": {"neighbours": {"B": {"count": 1, "shortest_Å": 2.24, "mean_Å": 2.24}, "N": {"count": 2, "shortest_Å": 1.8, "mean_Å": 1.84}, "Ti": {"count": 3, "shortest_Å": 2.55, "mean_Å": 2.86}}, "charge_e": 1.02, "volume_Å³": 14.7, "moment_μB": 0.0, "atoms_near": "N -0.67 0.69 -1.53; N -0.66 0.76 1.60; B -0.45 -0.62 2.11; Ti 1.25 -1.97 1.01; B -0.70 -0.33 -2.60; N 2.65 -0.97 0.02; Ti 2.03 -0.96 -1.87; N 2.34 1.77 -0.10; B 1.31 2.76 -0.33; Ti -0.81 2.66 1.39; N -0.14 -3.16 0.06; N -3.24 0.31 0.12; Ti -2.70 0.79 -1.96; B 1.00 -3.22 -0.89; Ti -2.70 0.45 2.18"}, "moving_most_across_the_top": "Ti, 5.4 Å from the guest", "at_the_end": {"neighbours": {"B": {"count": 1, "shortest_Å": 2.35, "mean_Å": 2.35}, "N": {"count": 3, "shortest_Å": 1.94, "mean_Å": 2.05}, "Ti": {"count": 4, "shortest_Å": 2.82, "mean_Å": 2.97}}, "charge_e": 1.02, "volume_Å³": 13.6, "moment_μB": 0.0, "cell's_moment_μB": 0.5}, "jump_Å": 1.42, "neighbours_left_behind": 2, "other_atoms_that_moved_over_1_Å": [], "band": [[0.0, 0.0], [0.2, 0.01], [0.2, 0.07], [0.2, -0.25], [0.2, -0.45], [0.4, -0.46], [0.8, -0.48], [1.2, -0.66], [1.4, -0.71]], "moved_with_spin": false, "rise_in_the_cell's_pressure_from_start_to_top_GPa": -0.19, "estimated_change_at_a_relaxed_volume_eV": {"barrier": 0.01}}, "notes_on_the_results": {"doubts": ["The motion across the top is chiefly that of other atoms, so the barrier of the hopping atom's own step may differ."]}}], "run_times": ["r²SCAN relaxations and elastic bands in our DFT code, for a hop into a vacancy, 4 runs (119 atoms): 24 to 37 s each on one H200.", "searches for lower electronic states, and single points in r²SCAN, PBEsol and RPBE, in our DFT code, 6 runs (119 to 120 atoms): 26 to 88 s each on one H200.", "a search for paths on the learned potential PET-MAD-S 1.6, 4 runs (119 atoms): 458 to 783 s each on 4 vCPUs (AMD EPYC, Intel Xeon).", "r²SCAN relaxations and elastic bands in our DFT code, for a hop into a vacancy, 4 runs (119 atoms): 27 to 37 s each on one H100.", "searches for lower electronic states, and single points in r²SCAN, PBEsol and RPBE, in our DFT code, 9 runs (119 to 120 atoms): 28 to 89 s each on one H100.", "r²SCAN relaxations in our DFT code, of a guest on the host's site, 4 runs (120 atoms): 106 to 234 s each on 8 vCPUs (AMD EPYC 9755).", "r²SCAN relaxation of an element's crystal in our DFT code, 2 runs (2 atoms): 7 to 12 s each on 8 vCPUs (AMD EPYC).", "PBEsol relaxation of an element's crystal in our DFT code, 2 runs (2 atoms): 6 to 8 s each on 8 vCPUs (AMD EPYC).", "RPBE relaxation of an element's crystal in our DFT code, 2 runs (2 atoms): 7 to 8 s each on 8 vCPUs (AMD EPYC)."]}